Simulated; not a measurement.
{"material": "amorphous SiO₂/largely crystalline HfO₂ with an oxide layer of 75% Li and 25% Th", "family": "dipole layers between amorphous silica and largely crystalline hafnia", "design": {"dopant": "Th", "codopant": "Li", "share": 75}, "added_cations_1e14_per_cm2": {"Li": 5.44, "Th": 1.81}, "method": "Learned potentials made this structure. NEP89 quenched the two films, and PET-MAD relaxed them, and then, with every mass set to 25 u, melted the middle of the stack at 5000 K, held it at 3200 K for 4.5 ps, cooled it to 1400 K in 9 ps and then to 100 K, and relaxed it. r²SCAN at 500 eV (PAW, Γ point, dipole correction) then relaxed it for up to 12 steps, towards 0.12 eV/Å. Atoms tagged 0 stayed where the potentials put them, and those tagged 2 moved as one body. The undoped stacks' and crystalline oxides' values were calculated beforehand in the DFT code, with the same PAW files. A threshold shift is the vacuum step of a blank, which is the same stack with a layer of HfO₂, less this stack's.", "check_against_measurements": "This method missed its check: for six elements, differences between mean shifts were 0.32 V off, where 0.25 was allowed and predicting no change gives 0.44. That supports a large change's direction, and not its size. The other quantities are unchecked. No measured shift was compared for Li. No measured shift was compared for Th.", "limits": "There is no silicon channel, gate metal or fixed charge, and the layer was put at the interface by hand. The potentials have no explicit long-range electrostatics. PET-MAD's energies favour large dipoles more than r²SCAN's do, so it probably exaggerates differences between layers. The slab's free faces can set its gap. The melt's height is fixed by an assumed volume for each oxide, which the added thickness mostly repeats.", "note": "This is one small glass. Its step scatters from glass to glass by 0.6 to 1.2 V, depending on the layer, so only the mean of many is a prediction. A state's shares are as the DFT code divides it among the atoms, and another division would give other shares.", "zero_of_the_shifts": "The blank only adds HfO₂ to HfO₂, which should shift nothing, yet its vacuum step lies 0.26 ± 0.05 V from that of the stack with no layer, for an unknown cause. So the zero of these shifts is unsure by about that much, and those from the blank were mostly more negative than the measured ones.", "threshold_shift_of_all_cells_V": {"mean": -0.895, "standard_error": 0.072, "cells": 128, "mean_from_the_stack_with_no_layer": -0.631}, "r2SCAN": {"vacuum_step_hafnia_less_silica_eV": -1.64, "slab_gap_eV": 3.811, "highest_filled_state_shares": {"O": 0.95, "Si": 0.03, "Hf": 0.0, "Th": 0.02, "Li": 0.0}, "lowest_empty_state_shares": {"O": 0.39, "Si": 0.0, "Hf": 0.6, "Th": 0.0, "Li": 0.0}, "threshold_shift_V": 0.288, "largest_force_left_eV_per_angstrom": 0.079, "dopants": {"Li": {"effective_coordination_number": 3.22, "oxygen_bond_angstrom": 1.96, "share_of_its_oxygens_on_Si": 0.33, "share_of_its_oxygens_on_Hf": 0.78}, "Th": {"effective_coordination_number": 5.74, "oxygen_bond_angstrom": 2.336, "share_of_its_oxygens_on_Si": 0.6, "share_of_its_oxygens_on_Hf": 0.4}}, "Si_O_Si_bridges": 41, "oxygens_on_one_Si": 14, "O_O_bonds": 0}, "structure_from_the_learned_potentials": {"cell_angstrom": [10.5, 10.5, 28.0], "elements": "O O O O Si O O Si O Si O Si O O O O O Si Si O O Si Si Si O Si O O O Si O O O Si Si O O O Si O Si O O Si O Si O O Si O O O O O Si O O O O O O Si O Si Si O O O Si O O Si O O Hf O O O O O Hf O Hf Hf O O O Hf Hf O Hf Hf O O Hf Hf O O O O O O O O O Hf O O Hf Hf O O O O O O O Hf O O O Hf Hf Hf O Hf Hf O O O Hf O O O Hf O O O Hf O Hf O Hf O O Th Th Li Li O O Li O Li Li Li O O O", "tags": "111010101100111010101010011111110101000001110000000000011001110011110001112212122212112122222111111122121221212212112121112111222212211221112122111111111111111", "positions_angstrom": [[3.099, 5.596, 11.771], [6.877, 8.151, 9.253], [7.459, 2.114, 12.411], [5.884, 2.443, 5.62], [0.804, 2.968, 11.214], [0.564, 1.267, 5.535], [6.121, 5.7, 16.703], [8.22, 1.629, 8.42], [8.658, 6.386, 9.909], [2.325, 5.456, 10.381], [4.979, 0.571, 7.386], [3.121, 4.092, 7.803], [6.765, 6.648, 11.968], [10.285, 8.635, 9.893], [9.192, 8.488, 12.546], [8.508, 2.124, 5.381], [9.235, 8.561, 16.876], [9.2, 8.319, 5.998], [1.24, 8.203, 9.168], [8.0, 7.351, 5.392], [5.799, 0.898, 10.0], [5.835, 0.018, 8.639], [8.091, 5.942, 11.43], [1.862, 1.843, 8.898], [3.276, 1.653, 5.752], [5.186, 7.762, 8.998], [8.37, 2.194, 9.917], [3.327, 4.818, 9.231], [1.084, 4.41, 10.575], [2.188, 9.531, 11.528], [7.731, 4.364, 11.217], [0.656, 10.032, 11.902], [7.012, 6.582, 7.668], [9.349, 7.287, 13.645], [3.934, 6.487, 6.29], [1.586, 6.723, 9.686], [9.583, 1.3, 7.617], [5.411, 6.386, 5.596], [4.66, 1.943, 6.57], [0.157, 7.94, 5.348], [6.974, 6.236, 6.067], [2.558, 8.34, 12.532], [3.194, 1.905, 9.874], [8.406, 2.92, 11.374], [1.915, 0.639, 7.806], [9.534, 1.0, 6.014], [1.792, 3.168, 7.935], [2.84, 7.321, 5.431], [8.152, 7.243, 8.629], [7.395, 0.229, 8.232], [2.162, 9.77, 5.545], [4.149, 7.168, 7.732], [7.429, 4.682, 5.749], [3.195, 5.057, 6.515], [1.643, 8.293, 5.928], [4.79, 2.338, 11.927], [2.249, 9.23, 9.936], [9.048, 9.944, 5.746], [7.467, 2.858, 7.662], [9.232, 6.006, 12.615], [4.648, 7.151, 10.354], [5.788, 4.538, 15.547], [4.41, 3.12, 7.659], [1.981, 0.748, 6.16], [3.356, 1.788, 11.556], [0.668, 1.877, 9.976], [4.824, 9.318, 8.914], [2.041, 2.537, 12.164], [7.337, 3.072, 6.054], [9.196, 7.953, 7.6], [1.437, 8.235, 7.525], [9.777, 9.351, 11.307], [4.879, 3.582, 16.616], [3.774, 0.458, 18.629], [2.21, 0.481, 22.224], [0.458, 6.879, 22.648], [0.196, 0.328, 15.274], [2.214, 9.727, 20.64], [6.996, 3.492, 15.277], [5.711, 9.735, 20.636], [9.209, 0.482, 22.222], [5.71, 7.208, 20.837], [9.375, 9.639, 18.542], [5.71, 0.484, 22.22], [7.36, 3.54, 18.727], [9.895, 2.948, 11.973], [5.71, 1.958, 20.83], [7.532, 1.943, 16.51], [7.461, 8.321, 21.12], [7.461, 4.439, 22.593], [5.71, 5.734, 22.225], [0.462, 3.067, 21.122], [3.962, 4.438, 22.596], [0.513, 3.15, 19.085], [7.624, 7.368, 16.682], [6.75, 0.43, 11.683], [8.928, 0.739, 17.441], [4.122, 8.48, 14.68], [4.05, 8.482, 18.91], [3.992, 3.134, 18.995], [0.46, 4.437, 22.593], [9.211, 7.203, 20.827], [5.968, 9.657, 12.938], [7.463, 6.881, 22.647], [5.991, 1.106, 17.588], [7.461, 3.071, 21.119], [2.21, 7.2, 20.834], [8.494, 10.286, 11.025], [3.959, 8.319, 21.124], [9.345, 4.37, 18.355], [7.461, 9.689, 22.595], [0.459, 9.686, 22.59], [4.484, 0.928, 15.244], [2.21, 1.95, 20.832], [6.047, 8.814, 16.718], [2.354, 0.25, 16.624], [3.958, 6.88, 22.652], [5.429, 4.497, 18.449], [9.212, 1.953, 20.832], [7.445, 8.829, 18.958], [3.772, 5.638, 18.324], [2.145, 4.42, 18.464], [3.96, 3.07, 21.122], [5.602, 9.879, 14.904], [0.488, 8.437, 19.021], [2.244, 9.478, 18.335], [2.21, 5.73, 22.225], [5.71, 4.486, 20.638], [3.96, 1.63, 22.648], [3.962, 9.688, 22.597], [3.908, 1.688, 16.996], [7.459, 1.632, 22.645], [9.208, 9.73, 20.637], [7.374, 0.479, 15.202], [5.607, 9.797, 18.521], [9.211, 4.48, 20.636], [0.46, 1.628, 22.651], [2.12, 2.808, 17.102], [0.395, 1.504, 16.82], [0.603, 5.455, 17.93], [9.21, 5.733, 22.219], [8.109, 7.283, 14.748], [0.461, 8.316, 21.119], [2.213, 4.479, 20.641], [8.482, 6.071, 17.869], [4.642, 6.961, 12.601], [1.845, 9.116, 14.827], [5.898, 3.315, 13.104], [9.015, 9.994, 15.466], [9.433, 3.071, 16.771], [2.084, 8.127, 16.845], [3.8, 7.23, 17.364], [0.672, 0.403, 18.515], [0.317, 7.229, 17.423], [5.008, 2.703, 9.864], [2.01, 1.605, 19.103], [0.233, 7.572, 14.44], [5.157, 5.09, 14.191], [3.211, 0.219, 11.927]]}, "structure_after_r2SCAN": {"cell_angstrom": [10.5, 10.5, 28.0], "elements": "O O O O Si O O Si O Si O Si O O O O O Si Si O O Si Si Si O Si O O O Si O O O Si Si O O O Si O Si O O Si O Si O O Si O O O O O Si O O O O O O Si O Si Si O O O Si O O Si O O Hf O O O O O Hf O Hf Hf O O O Hf Hf O Hf Hf O O Hf Hf O O O O O O O O O Hf O O Hf Hf O O O O O O O Hf O O O Hf Hf Hf O Hf Hf O O O Hf O O O Hf O O O Hf O Hf O Hf O O Th Th Li Li O O Li O Li Li Li O O O", "tags": "111010101100111010101010011111110101000001110000000000011001110011110001112212122212112122222111111122121221212212112121112111222212211221112122111111111111111", "positions_angstrom": [[3.12, 5.549, 11.791], [6.964, 8.162, 9.297], [7.429, 1.937, 12.328], [5.884, 2.443, 5.62], [0.805, 2.913, 11.222], [0.564, 1.267, 5.535], [6.434, 5.366, 16.423], [8.22, 1.629, 8.42], [8.728, 6.248, 9.762], [2.368, 5.392, 10.401], [4.979, 0.571, 7.386], [3.121, 4.092, 7.803], [7.034, 6.652, 11.886], [10.454, 8.526, 9.927], [9.515, 8.399, 12.619], [8.508, 2.124, 5.381], [9.603, 8.197, 16.491], [9.2, 8.319, 5.998], [1.374, 8.15, 9.153], [8.0, 7.351, 5.392], [5.82, 0.848, 10.032], [5.835, 0.018, 8.639], [8.249, 5.83, 11.3], [1.862, 1.843, 8.898], [3.276, 1.653, 5.752], [5.268, 7.699, 8.949], [8.386, 2.103, 9.931], [3.363, 4.753, 9.251], [1.109, 4.357, 10.593], [2.482, 9.533, 11.393], [7.75, 4.266, 11.218], [0.957, 9.927, 11.894], [7.012, 6.582, 7.668], [9.676, 7.003, 13.483], [3.934, 6.487, 6.29], [1.709, 6.67, 9.658], [9.583, 1.3, 7.617], [5.411, 6.386, 5.596], [4.66, 1.943, 6.57], [0.157, 7.94, 5.348], [6.974, 6.236, 6.067], [2.922, 8.302, 12.314], [3.193, 1.88, 9.827], [8.412, 2.816, 11.391], [1.915, 0.639, 7.806], [9.534, 1.0, 6.014], [1.792, 3.168, 7.935], [2.84, 7.321, 5.431], [8.152, 7.243, 8.629], [7.395, 0.229, 8.232], [2.162, 9.77, 5.545], [4.149, 7.168, 7.732], [7.429, 4.682, 5.749], [3.195, 5.057, 6.515], [1.643, 8.293, 5.928], [4.708, 2.664, 11.729], [2.417, 9.216, 9.817], [9.048, 9.944, 5.746], [7.467, 2.858, 7.662], [9.531, 5.866, 12.318], [4.826, 6.945, 10.254], [6.19, 4.212, 15.24], [4.41, 3.12, 7.659], [1.981, 0.748, 6.16], [3.4, 1.851, 11.493], [0.659, 1.85, 9.965], [4.901, 9.255, 8.881], [2.023, 2.423, 12.163], [7.337, 3.072, 6.054], [9.196, 7.953, 7.6], [1.437, 8.235, 7.525], [10.066, 9.25, 11.346], [5.271, 3.19, 16.238], [4.119, 0.031, 18.241], [2.572, 0.005, 21.802], [0.819, 6.403, 22.226], [0.497, -0.024, 14.936], [2.575, 9.252, 20.218], [7.457, 3.24, 15.02], [6.072, 9.259, 20.214], [9.571, 0.006, 21.8], [6.072, 6.732, 20.415], [9.759, 9.254, 18.138], [6.072, 0.009, 21.798], [7.718, 3.041, 18.278], [9.896, 2.869, 11.993], [6.072, 1.482, 20.408], [7.883, 1.624, 16.205], [7.823, 7.846, 20.698], [7.822, 3.963, 22.171], [6.072, 5.258, 21.803], [0.823, 2.591, 20.7], [4.323, 3.962, 22.174], [0.873, 2.704, 18.662], [7.96, 7.027, 16.474], [7.01, 0.197, 11.503], [9.261, 0.399, 17.125], [4.474, 8.112, 14.429], [4.412, 8.044, 18.514], [4.344, 2.699, 18.58], [0.822, 3.961, 22.171], [9.572, 6.727, 20.405], [6.191, 9.379, 12.655], [7.825, 6.406, 22.225], [6.309, 0.691, 17.199], [7.823, 2.595, 20.697], [2.572, 6.724, 20.412], [8.829, 10.22, 11.037], [4.321, 7.844, 20.702], [9.707, 3.963, 17.961], [7.822, 9.213, 22.173], [0.82, 9.211, 22.168], [4.792, 0.597, 14.851], [2.572, 1.474, 20.41], [6.366, 8.437, 16.369], [2.695, -0.151, 16.256], [4.32, 6.404, 22.23], [5.775, 4.096, 18.068], [9.573, 1.477, 20.41], [7.807, 8.348, 18.524], [4.113, 5.215, 17.95], [2.494, 4.009, 18.045], [4.321, 2.595, 20.7], [5.938, 9.571, 14.617], [0.846, 8.002, 18.614], [2.599, 9.039, 17.953], [2.572, 5.255, 21.803], [6.071, 4.01, 20.216], [4.321, 1.154, 22.226], [4.323, 9.212, 22.175], [4.254, 1.304, 16.62], [7.821, 1.156, 22.223], [9.57, 9.255, 20.215], [7.699, 0.156, 14.865], [5.937, 9.394, 18.134], [9.573, 4.004, 20.214], [0.822, 1.152, 22.229], [2.48, 2.423, 16.685], [0.73, 1.148, 16.461], [0.945, 5.038, 17.523], [9.572, 5.257, 21.797], [8.43, 6.878, 14.55], [0.823, 7.84, 20.697], [2.574, 4.003, 20.219], [8.791, 5.656, 17.599], [4.875, 6.743, 12.486], [2.141, 8.8, 14.522], [6.012, 3.301, 12.752], [9.318, 9.658, 15.004], [9.808, 2.701, 16.372], [2.461, 7.709, 16.473], [4.199, 6.816, 16.893], [1.028, -0.021, 18.129], [0.729, 6.812, 16.885], [5.001, 2.768, 9.81], [2.382, 1.178, 18.674], [0.596, 7.131, 14.234], [5.532, 4.793, 13.916], [3.442, 0.258, 11.835]]}, "run_times": ["melt and quench of 2 cells with the learned potential PET-MAD, 64 runs (159 atoms): 2,558 to 6,768 s each on 4 vCPUs (AMD EPYC, Intel Xeon).", "r²SCAN relaxation, 128 runs (159 atoms): 116 to 1,027 s each on 16 vCPUs (AMD EPYC, Intel Xeon).", "HSE06 single point, 4 runs (159 atoms): 545 to 753 s each on 16 vCPUs (Intel Xeon)."]}